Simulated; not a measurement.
{"formula": "Ru2Ir", "space_group": "Cm", "property": "relaxed structure and formation energy", "method": {"name": "r²SCAN", "program": "dft", "known_error": "On alloys and other crystals with few anions or none in our tests, it missed measured formation enthalpies by 0.05 eV per atom and volumes by 1.5% on average. Its competing phases and elements may have used any of our builds. Put on one zero, their energies agreed within 0.13 meV per atom in nine of ten, but about one magnetic run in fifty ended in another state."}, "notes": ["A learned potential took the relaxation's first steps, and DFT finished it. No distortion of lower symmetry was looked for, except any that an order of spins or orbitals brings, so the crystal may be unstable against one.", "The values with spin–orbit coupling rest on a further run, with no atom moved. All the others leave it out.", "The hull is built from a list of measured and predicted phases of these elements, in the same method. Most of those were relaxed by a learned potential and then loosely by DFT, which in a few left the potential's cell as it was.", "In our tests the cohesive energies of 22 transition metals missed by 0.4 eV per atom on average, and a compound carries its elements' errors in proportion.", "The states at the Fermi level are averaged over about 0.1 eV.", "A label such as Ru1 counts that element's sites, in the structure's order.", "The formation energy is relative to hcp Ru and fcc Ir."], "structure": {"cell": {"a": 9.801, "b": 2.713, "c": 6.374, "beta": 103.72}, "sites": [["Ru", "2a", 0, 0, 0], ["Ru", "2a", 0.0556, 0, 0.6124], ["Ru", "2a", 0.3338, 0, 0.6671], ["Ru", "2a", 0.6666, 0, 0.336], ["Ir", "2a", 0.3903, 0, 0.2814], ["Ir", "2a", 0.7211, 0, 0.9427]], "relaxed_in": "r²SCAN", "before_relaxation": {"source": "a calculated one from the Alexandria database", "space_group": "Cm", "cell": {"a": 9.885, "b": 2.739, "c": 6.43, "beta": 103.69}, "sites": [["Ru", "2a", 0, 0, 0], ["Ru", "2a", 0.0553, 0, 0.6116], ["Ru", "2a", 0.3338, 0, 0.6668], ["Ru", "2a", 0.6666, 0, 0.3357], ["Ir", "2a", 0.3899, 0, 0.2804], ["Ir", "2a", 0.7211, 0, 0.942]]}}, "values": {"formation_energy_eV_per_atom": -0.046, "energy_above_hull_meV_per_atom": 12, "cohesive_energy_eV_per_atom": 6.62, "band_gap_eV": 0.0, "states_at_fermi_level_per_eV_per_atom": 0.79, "unenhanced_sommerfeld_coefficient_mJ_per_K2_per_mol_of_atoms": 1.85, "density_g_per_cm3": 15.91, "volume_Å3_per_atom": 13.72, "magnetic_order": "none", "formation_energy_with_spin_orbit_eV_per_atom": -0.05, "band_gap_with_spin_orbit_eV": 0.0, "states_at_fermi_level_with_spin_orbit_per_eV_per_atom": 0.79, "dimensions_of_bonding": 3, "is_polar": true, "nearest_neighbours_Å": {"Ru–Ir": 2.65, "Ru–Ru": 2.65}, "neighbours": {"Ru1": "7 Ru (1 at 2.65, 4 at 2.71 and 2 at 2.73 Å) and 5 Ir (2 at 2.65 and 3 at 2.67 Å) [anticuboctahedron]", "Ru2": "8 Ru (5 at 2.65, 1 at 2.67 and 2 at 2.71 Å) and 4 Ir at 2.70 Å [anticuboctahedron]", "Ru3": "3 Ir (1 at 2.65 and 2 at 2.66 Å) and 9 Ru (2 at 2.65, 1 at 2.67 and 6 at 2.71 Å) [anticuboctahedron]", "Ru4": "4 Ir (1 at 2.65, 2 at 2.67 and 1 at 2.68 Å) and 8 Ru (2 at 2.65, 4 at 2.71 and 2 at 2.73 Å) [anticuboctahedron]", "Ir1": "8 Ru (2 at 2.65, 4 at 2.67 and 2 at 2.70 Å) and 4 Ir (2 at 2.71 and 2 at 2.75 Å) [anticuboctahedron]", "Ir2": "8 Ru at 2.65 to 2.70 Å and 4 Ir (2 at 2.71 and 2 at 2.75 Å) [anticuboctahedron]"}, "lowest_mixture_of_other_formulas": [{"formula": "Ru3Ir", "space_group": "P6_3/mmc", "share_of_atoms": 0.667, "formation_energy_eV_per_atom": -0.058, "structure_is_from": "the Materials Project"}, {"formula": "RuIr", "space_group": "Pmma", "share_of_atoms": 0.333, "formation_energy_eV_per_atom": -0.052, "structure_is_from": "our own calculations"}], "energy_above_that_mixture_meV_per_atom": 11}, "notes_on_the_results": {"notes": ["The crystal lies 12 meV per atom above another structure of this formula, one from Alexandria in space group Cmcm. That structure has a formation energy of −0.057 eV per atom and 13.7 Å³ per atom, and is listed with 6 atoms in its primitive cell. On its own mesh of k-points, that structure's gap is zero in r²SCAN.", "No lower state came from starting with parallel or opposed spins."]}, "run_times": {"relaxation_and_ground_state": ["The learned potential PET-MAD, first guess at the structure, which DFT may not use (6 atoms): 9 s on 4 vCPUs (AMD EPYC).", "r²SCAN single point, 12 runs (6 atoms): from 18 s (480 k-points, light settings) to 47 s (1,152 k-points) on 4 vCPUs (Intel Xeon), summing to 6.0 min.", "r²SCAN single point (12 atoms, 240 k-points, spin-polarised, light settings): 39 s on 16 vCPUs (Intel Xeon).", "r²SCAN relaxation, 2 runs (6 atoms): 13 s (480 k-points, 5 steps) and 21 s (1,152 k-points, 4 steps) on 16 vCPUs (Intel Xeon).", "r²SCAN single point with band energies (6 atoms, 540 k-points, bands at 776 k-points): 36 s on 16 vCPUs (Intel Xeon).", "r²SCAN single point with density of states (6 atoms, 240 k-points, 1,920-point k-mesh for the density of states): 15 s on 16 vCPUs (Intel Xeon).", "r²SCAN+SOC single point with density of states (6 atoms, 240 k-points, 1,920-point k-mesh for the density of states): 40 s on 16 vCPUs (Intel Xeon).", "Together these used 68 vCPU-minutes."]}}